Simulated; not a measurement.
{"formula": "MgHfPt2", "space_group": "Cmcm", "property": "plasma frequency and Fermi velocity", "method": {"name": "r²SCAN", "program": "The DFT code and BoltzTraP2 26.3.1", "known_error": "In our tests on 28 metals, its plasma frequencies missed the measured ones by 13% in the median and were mostly too high, most of all in the magnets Fe and FeSn, at 1.7 and 2.6 times the measured."}, "notes": ["BoltzTraP2 interpolated the bands from 622 irreducible k-points. The sums over the Fermi surface are at 300 K, without spin–orbit coupling. The plasma frequency is Drude's, unscreened. All electrons are taken to have one mean free path λ, which isn't calculated. Correlations that make electrons heavier are left out."], "caution": "The crystal's structure or ground state is in some doubt; see the notes after the results.", "values": {"plasma_frequency_eV": 5.79, "rms_fermi_velocity_1e5_m_per_s": 6.78, "resistivity_times_mean_free_path_1e-16_ohm_m2": 10.5, "lowest_plasma_frequency_eV": 5.69, "highest_plasma_frequency_eV": 5.89, "resistivity_times_mean_free_path_along_best_axis_1e-16_ohm_m2": 10.2, "resistivity_times_mean_free_path_along_worst_axis_1e-16_ohm_m2": 10.9}, "structure": {"cell": {"a": 6.705, "b": 8.951, "c": 4.613}, "sites": [["Mg", "4c", 0, 0.108, 0.25], ["Hf", "4c", 0, 0.6381, 0.25], ["Pt", "8g", 0.2246, 0.3717, 0.25]], "relaxed_in": "r²SCAN", "starting_structure": "a calculated one from the Alexandria database"}, "ground_state": {"method": "r²SCAN", "program": "dft", "energy_above_hull_meV_per_atom": 28, "magnetic_order": "none"}, "notes_on_the_results": {"notes": ["The plasma frequency is 5.89 eV along a, 5.79 along c and 5.69 along b, with a root mean square of 5.79. On their own k-mesh, these sums have 0.48 states per eV and atom at the Fermi level.", "The resistivity times λ is 10.2 × 10⁻¹⁶ Ω m² along c, 10.3 along a and 10.9 along b, with a harmonic mean of 10.5.", "The remaining notes are on the crystal's structure and ground state.", "Another structure of this formula, one from the Materials Project in space group Fm-3m, lies 18 meV per atom below the crystal."]}, "run_times": {"this_property": ["r²SCAN single point with band energies (8 atoms, 336 k-points, bands at 96 k-points): 18 s on 4 vCPUs (AMD EPYC).", "r²SCAN single point with band energies, 4 runs (8 atoms, 336 k-points): from 9 s (bands at 244 k-points) to 15 s (bands at 320 k-points) on 16 vCPUs (AMD EPYC), summing to 52 s.", "BoltzTraP2, band interpolation and Boltzmann transport, 3 runs (8 atoms, 4 bands): from 5 s (244 irreducible k-points) to 6 s (622 irreducible k-points) on 4 vCPUs (AMD EPYC), summing to 17 s.", "Together these used 16 vCPU-minutes."]}}